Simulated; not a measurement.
{"material": "ZrO2 with Ge on 6.25% of the cation sites, as a (111) film at +1% biaxial strain", "series": ["Fluorite oxides with 2 Ge on cation sites, in a cell of 32 formula units, as a (111) film at +1% strain: the host changes", "ZrO2 with 2 X on cation sites, in a cell of 32 formula units, as a (111) film at +1% strain: the element X changes", "ZrO2 with 2 Ge on cation sites, in a cell of 32 formula units, as a (111) film: the strain changes"], "method": "Plane-wave PAW DFT in our DFT code, with static nuclei, in a neutral periodic cell of 32 formula units, Zr30Ge2O64. Structures were searched with the learned potential PET-MAD, which also proposed the steps, and relaxed on r²SCAN+rVV10's forces at the k-point (¼, ¼, ¼). Values in r²SCAN, PBEsol and LDA are each relaxed again in that functional, on its own lattice, and HSE06's are single points on the r²SCAN+rVV10 structures. Energies, gaps and charges are taken on four k-points that include Γ, after a search for lower electronic states, which also tries spin in the main method, and in the others if the gap is narrow. A gap is between the last filled and the first empty level there, a defect's included. The smooth cutoff is centred at 570 eV, or 510 eV in HSE06. The film is a bulk cell with no surfaces, whose plane is held at this strain from the same composition's stress-free polar phase (positive is tensile). It can stretch and shear out of that plane. The polar phase's long axis is a, its polar and spacer layers alternate along b, and its polar axis is c. Space groups are those of the pure oxides. The starting state was tested for a plateau by relaxing its atoms further, towards 0.001 eV/Å, and then its cell if they moved, and any fall of over 0.5 meV per formula unit was kept. The reversed states and any minimum on a route weren't tested so. The cations are in one fixed quasi-random arrangement. Coordinations are Hoppe's effective ones, with their weighted bond lengths. The dopants' and vacancies' sites aren't searched again in the reversed state, so it can differ in energy. Uniform reversal is a climbing elastic band on which the rows of anions along c are held in step, as is the ions' net shift along a and b. The atoms are otherwise free. A barrier is its top over the starting state. That top wasn't tested for a second unstable direction, so a lower way may lie beside it. The polarisation is half the charge that a reversal moves along c, by Berry phases. Those phases, and the images' and the reversed state's energies, are at (¼, ¼, ¼). The steepest slope is the field along c at which the band's own path would run downhill throughout. Nothing is relaxed in a field, so it only estimates the intrinsic coercive field. Real films switch by nuclei and moving walls, at lower fields. The free path holds no atoms, and its barrier depends on the cell's size. It was searched with PET-MAD, on which its way between the saddles rests. The other methods have only the saddle that is highest in the main one.", "known_errors": ["The checks against measurements give mean differences, for r²SCAN+rVV10 unless another method is named. Our marks were set beforehand. A value's is in brackets, and changes between compositions or stresses have to be within 50% of their size, with 80% going the right way.", "The polarisation by the tetragonal route, against spontaneous ones inferred from Y-doped HfO2 films: 12% off on 3 values (mark 20%). This met our marks.", "That polarisation, against √3 times the remanent one of (111) HfO2 films with Ce, Y or Zr: 2.1 times as large on 5 values (mark 20%); the changes are 46% off; 2 of 2 go the right way. This missed our marks. A remanent value counts only the part of a film that is polar and switches.", "The steepest slope of a uniform reversal's energy against its polarisation, on the route where it's least, against the coercive fields along c of (111) HfO2 films with Ce, Y or Zr: 7.7 times as large on 5 values (mark 50%). This missed our marks. Films switch by nuclei and moving walls.", "Barriers have no measured values. Other dopants weren't checked, nor the effects of vacancies or strain.", "VASP's r²SCAN+rVV10 differs by 4% on 22 barriers (of 74 meV per formula unit on average).", "In undoped crystals, on 24 barriers (of 106 meV per formula unit on average), the differences from the RPA are 5% for r²SCAN+rVV10, 7% for r²SCAN, 5% for PBEsol, 9% for LDA and 12% for HSE06.", "The free path is searched twice, the second time harder, and the lower sound one is kept. ", "Our DFT code warns that the Berry phases' mesh is coarse, but 2×2×4 k-points changed 15 polarisations by 0.3% at most.", "Another quasi-random arrangement of the dopants changed 48 uniform barriers by 11% on average, and 37 meV per formula unit at most."], "doubts": ["Some of these results are doubtful; see the notes after them."], "starting_state": {"r²SCAN+rVV10": {"a_b_c_A": [5.328, 5.051, 5.075], "angles_deg": [91.0, 90.7, 90.7], "volume_per_cation_site_A3": 34.13, "by_element": {"Ge": {"coordination": 5.5, "bond_A": 1.917, "bader_charge_e": 2.52}, "Zr": {"coordination": 6.4, "bond_A": 2.136, "bader_charge_e": 2.69}, "O": {"coordination": 3.2, "bond_A": 2.116, "bader_charge_e": -1.34}}, "mean_anion_shifts_from_fluorite_A": {"tetragonal_along_a": 0.393, "polar_along_c": 0.222, "antipolar_along_c": 0.255}, "mean_stress_in_the_plane_GPa": 2.3}, "gap_eV": {"r²SCAN+rVV10": 4.33, "HSE06": 5.47}}, "uniform_reversal": {"by the tetragonal structure": {"motion": "The threefold oxygens go back through their fluorite sites, and the same layers end polar.", "barrier_meV_per_formula_unit": {"r²SCAN+rVV10": 20.2, "r²SCAN": 18.1, "PBEsol": 21.8, "LDA": 22.8, "HSE06": 17.5}, "polarisation_uC_per_cm2": {"r²SCAN+rVV10": 40.5, "r²SCAN": 37.5, "PBEsol": 42.4, "LDA": 45.4}, "steepest_slope_as_a_field_there_and_back_MV_per_cm": {"r²SCAN+rVV10": [9.0, 6.5], "r²SCAN": [7.9, 5.7], "PBEsol": [8.1, 6.2], "LDA": [11.0, 8.5]}, "reversed_state's_energy_meV_per_formula_unit": {"r²SCAN+rVV10": 14.8, "PBEsol": 14.1, "LDA": 15.0}, "r²SCAN+rVV10": {"tetragonal_minimum": "yes", "note": "A structure on the way lies below both polar states, so they're only metastable against it.", "polarisation_normal_to_the_film_uC_per_cm2": 23.4, "anions'_mean_travel_against_the_cations_A": 0.445, "effective_charge_of_an_anion_over_that_travel_e": -1.94, "images": {"charge_switched_uC_per_cm2": [0.0, 5.7, 13.7, 18.3, 24.8, 32.1, 40.4, 48.4, 55.9, 63.0, 69.6, 75.7, 81.0], "energy_meV_per_formula_unit": [0.0, 3.6, 8.8, 6.8, -0.1, -10.0, -15.5, -8.5, 5.4, 16.5, 20.5, 17.7, 14.8], "largest_force_left_eV_per_A": 0.03}}, "top": {"r²SCAN+rVV10": {"a_b_c_A": [5.305, 5.082, 5.086], "angles_deg": [90.5, 90.9, 90.6], "volume_per_cation_site_A3": 34.27, "by_element": {"Ge": {"coordination": 4.1, "bond_A": 1.832, "bader_charge_e": 2.48}, "Zr": {"coordination": 6.2, "bond_A": 2.129, "bader_charge_e": 2.69}, "O": {"coordination": 2.9, "bond_A": 2.099, "bader_charge_e": -1.34}}, "mean_anion_shifts_from_fluorite_A": {"tetragonal_along_a": 0.37, "polar_along_c": -0.159, "antipolar_along_c": -0.157}, "mean_stress_in_the_plane_GPa": 2.2}, "gap_eV": {"r²SCAN+rVV10": 4.4, "HSE06": 5.53}}}, "with the layers changing roles": {"motion": "The spacer layers turn polar as the polar ones turn into spacers. Halfway is the Pbcn structure, or the tetragonal one where the antipolar shift vanishes.", "barrier_meV_per_formula_unit": {"r²SCAN+rVV10": 13.2, "r²SCAN": 12.2, "PBEsol": 15.6, "HSE06": 13.8}, "polarisation_uC_per_cm2": {"r²SCAN+rVV10": 40.2, "r²SCAN": 37.2, "PBEsol": 42.1, "LDA": 45.1}, "steepest_slope_as_a_field_there_and_back_MV_per_cm": {"r²SCAN+rVV10": [5.6, 5.6], "r²SCAN": [5.4, 5.4], "PBEsol": [6.1, 6.1], "LDA": [5.8, 5.8]}, "reversed_state's_energy_meV_per_formula_unit": {"r²SCAN+rVV10": 0.0, "r²SCAN": 0.0, "PBEsol": 0.0, "LDA": 0.0}, "antipolar_shift_near_halfway_A": {"r²SCAN+rVV10": 0.03, "r²SCAN": 0.02, "PBEsol": 0.02, "LDA": 0.02}, "r²SCAN+rVV10": {"polarisation_normal_to_the_film_uC_per_cm2": 23.2, "anions'_mean_travel_against_the_cations_A": 0.444, "effective_charge_of_an_anion_over_that_travel_e": -1.93, "images": {"charge_switched_uC_per_cm2": [0.0, 6.0, 11.9, 18.4, 27.9, 33.0, 39.4, 46.8, 52.2, 62.0, 68.4, 74.4, 80.4], "energy_meV_per_formula_unit": [0.0, 3.8, 10.5, 13.2, 8.3, 3.6, 1.3, 3.0, 7.7, 13.2, 10.7, 3.9, 0.0], "largest_force_left_eV_per_A": 0.07}}, "top": {"r²SCAN+rVV10": {"a_b_c_A": [5.294, 5.074, 5.073], "angles_deg": [90.7, 91.1, 90.8], "volume_per_cation_site_A3": 34.05, "by_element": {"Ge": {"coordination": 4.6, "bond_A": 1.87}, "Zr": {"coordination": 6.1, "bond_A": 2.127, "bader_charge_e": 2.69}, "O": {"coordination": 3.0, "bond_A": 2.103, "bader_charge_e": -1.34}}, "mean_anion_shifts_from_fluorite_A": {"tetragonal_along_a": 0.352, "polar_along_c": 0.115, "antipolar_along_c": 0.126}, "mean_stress_in_the_plane_GPa": 1.5}, "gap_eV": {"r²SCAN+rVV10": 4.55, "HSE06": 5.68}}}, "across the cation planes": {"motion": "The threefold oxygens go on through a plane of cations, by the Pbcm structure. That moves charge the opposite way to the other two routes.", "barrier_meV_per_formula_unit": {"r²SCAN+rVV10": 167.8, "r²SCAN": 182.7, "PBEsol": 164.5, "LDA": 159.1, "HSE06": 206.4}, "polarisation_uC_per_cm2": {"r²SCAN+rVV10": 79.1, "r²SCAN": 81.3, "PBEsol": 77.8, "LDA": 76.9}, "steepest_slope_as_a_field_there_and_back_MV_per_cm": {"r²SCAN+rVV10": [16.9, 17.6], "r²SCAN": [16.8, 18.5], "PBEsol": [16.7, 17.9], "LDA": [16.7, 18.9]}, "reversed_state's_energy_meV_per_formula_unit": {"r²SCAN+rVV10": 5.1, "r²SCAN": 4.7, "PBEsol": 5.5, "LDA": 5.9}, "r²SCAN+rVV10": {"polarisation_normal_to_the_film_uC_per_cm2": 45.7, "anions'_mean_travel_against_the_cations_A": 0.829, "effective_charge_of_an_anion_over_that_travel_e": -2.03, "images": {"charge_switched_uC_per_cm2": [0.0, 9.4, 22.9, 39.4, 58.6, 79.4, 101.9, 122.0, 138.8, 148.6, 158.2], "energy_meV_per_formula_unit": [0.0, 10.0, 52.6, 102.7, 146.3, 167.5, 148.4, 106.1, 50.7, 16.6, 5.1], "largest_force_left_eV_per_A": 0.07}}, "top": {"r²SCAN+rVV10": {"a_b_c_A": [5.305, 5.01, 5.041], "angles_deg": [91.9, 91.4, 91.4], "volume_per_cation_site_A3": 33.45, "by_element": {"Ge": {"coordination": 5.2, "bond_A": 1.927, "bader_charge_e": 2.46}, "Zr": {"coordination": 6.1, "bond_A": 2.137, "bader_charge_e": 2.68}, "O": {"coordination": 3.0, "bond_A": 2.106, "bader_charge_e": -1.33}}, "mean_anion_shifts_from_fluorite_A": {"tetragonal_along_a": 0.36, "polar_along_c": 0.633, "antipolar_along_c": 0.629}, "mean_stress_in_the_plane_GPa": 5.9}, "gap_eV": {"r²SCAN+rVV10": 3.99, "HSE06": 5.08}}}}, "easiest_uniform_route": {"r²SCAN+rVV10": "with the layers changing roles", "r²SCAN": "with the layers changing roles", "PBEsol": "with the layers changing roles", "HSE06": "with the layers changing roles"}, "lowest_free_path_found": {"search": "PET-MAD relaxed 14 paths, towards 3 reversed states. The one that was kept, by its r²SCAN+rVV10 top, began as the route with the layers changing roles, taken as a moving front. It has 2 high summits in PET-MAD, of which r²SCAN+rVV10 refined 2.", "barrier_meV_per_formula_unit": {"r²SCAN+rVV10": 4.9, "r²SCAN": 3.6, "PBEsol": 7.9, "LDA": 7.0, "HSE06": 3.3}, "PET-MAD": {"deepest_well_on_the_way_under_both_polar_states_meV_per_formula_unit": 10}, "r²SCAN+rVV10": {"barrier_eV_per_cell": 0.16, "barrier_over_the_lowest_uniform_one": 0.37, "rows_of_oxygen_at_the_top": {"under a fifth of the way": 8, "on their way": 7, "over four fifths of the way": 1}}, "top": {"r²SCAN+rVV10": {"a_b_c_A": [5.291, 5.072, 5.082], "angles_deg": [90.6, 91.1, 90.9], "volume_per_cation_site_A3": 34.09, "by_element": {"Ge": {"coordination": 4.5, "bond_A": 1.841, "bader_charge_e": 2.51}, "Zr": {"coordination": 6.2, "bond_A": 2.13, "bader_charge_e": 2.69}, "O": {"coordination": 3.0, "bond_A": 2.101, "bader_charge_e": -1.34}}, "mean_anion_shifts_from_fluorite_A": {"tetragonal_along_a": 0.36, "polar_along_c": 0.141, "antipolar_along_c": 0.145}, "mean_stress_in_the_plane_GPa": 1.1}, "gap_eV": {"r²SCAN+rVV10": 4.54, "HSE06": 5.67}}}, "changes": {"from": "ZrO2 with Ge on 6.25% of the cation sites, as a (111) film at 0% biaxial strain", "the barrier to uniform reversal by the tetragonal structure, in meV per formula unit": {"r²SCAN+rVV10": 1.0, "r²SCAN": 0.5, "PBEsol": 1.0, "LDA": 2.2, "HSE06": 0.2, "methods_agree_on_the_sign": "too close to tell"}, "the barrier to uniform reversal with the layers changing roles, in meV per formula unit": {"r²SCAN+rVV10": -2.7, "r²SCAN": -2.9, "PBEsol": -2.6, "HSE06": -2.6, "methods_agree_on_the_sign": "yes"}, "the barrier to uniform reversal across the cation planes, in meV per formula unit": {"r²SCAN+rVV10": 17.2, "r²SCAN": 14.5, "PBEsol": 15.4, "LDA": 16.7, "HSE06": 15.8, "methods_agree_on_the_sign": "yes"}, "the barrier on the lowest free path found, in meV per formula unit": {"r²SCAN+rVV10": -1.3, "r²SCAN": -2.3, "PBEsol": -1.3, "LDA": -0.1, "HSE06": -2.6, "methods_agree_on_the_sign": "too close to tell", "note": "The other case's record lists a doubt on this."}, "the polarisation that reverses by the tetragonal structure, in μC/cm²": {"r²SCAN+rVV10": -3.1, "r²SCAN": -3.1, "PBEsol": -2.8, "LDA": -2.7, "methods_agree_on_the_sign": "yes"}, "the polarisation that reverses across the cation planes, in μC/cm²": {"r²SCAN+rVV10": 2.1, "r²SCAN": 2.2, "PBEsol": 1.9, "LDA": 1.7, "methods_agree_on_the_sign": "yes"}}, "r²SCAN+rVV10_structure_at_the_top_with_the_layers_changing_roles": {"cell_A": [[10.587, -0.038, -0.093], [-0.111, 10.147, -0.093], [-0.111, -0.038, 10.146]], "fractional_positions": {"Ge": "0.0179 0.9947 0.0085; 0.2324 0.4936 0.2599", "Zr": "0.0106 0.0095 0.5076; 0.9943 0.2375 0.2470; 0.9881 0.2469 0.7641; 0.0137 0.5034 0.0112; 0.0042 0.5054 0.5084; 0.9922 0.7532 0.2648; 0.9923 0.7549 0.7666; 0.2408 0.0042 0.2557; 0.2381 0.9969 0.7601; 0.2607 0.2568 0.0172; 0.2594 0.2434 0.5052; 0.2344 0.5007 0.7533; 0.2650 0.7418 0.0071; 0.2556 0.7347 0.4949; 0.5003 0.0075 0.0091; 0.5054 0.0060 0.5060; 0.5043 0.2542 0.2631; 0.4868 0.2515 0.7580; 0.5118 0.5110 0.0059; 0.5096 0.5016 0.5055; 0.4998 0.7497 0.2606; 0.4851 0.7465 0.7514; 0.7418 0.9968 0.2539; 0.7359 0.0058 0.7560; 0.7500 0.2496 0.0008; 0.7631 0.2416 0.5016; 0.7506 0.4986 0.2532; 0.7446 0.5067 0.7561; 0.7532 0.7545 0.0043; 0.7571 0.7451 0.5075", "O": "0.1535 0.1371 0.1364; 0.1082 0.1356 0.3834; 0.1477 0.1345 0.6370; 0.0814 0.1128 0.8905; 0.0943 0.3865 0.1577; 0.1773 0.3980 0.4009; 0.0814 0.3887 0.6530; 0.1579 0.3782 0.8997; 0.1713 0.6184 0.1419; 0.0991 0.6327 0.3846; 0.1450 0.6350 0.6332; 0.1048 0.6300 0.8871; 0.0793 0.8936 0.1449; 0.1579 0.8836 0.3966; 0.0769 0.8954 0.6587; 0.1593 0.8803 0.9060; 0.4028 0.1359 0.1346; 0.3560 0.1066 0.3869; 0.3952 0.1143 0.6359; 0.3402 0.1201 0.8892; 0.3381 0.3881 0.1663; 0.4237 0.3431 0.4197; 0.3313 0.3584 0.6592; 0.4130 0.3610 0.9121; 0.4183 0.6450 0.1147; 0.3454 0.5993 0.3622; 0.3929 0.6150 0.6215; 0.3535 0.6145 0.8766; 0.3386 0.8766 0.1481; 0.4111 0.8481 0.4096; 0.3244 0.8538 0.6529; 0.4093 0.8640 0.8983; 0.6541 0.1310 0.1330; 0.6084 0.1272 0.3809; 0.6446 0.1359 0.6297; 0.5910 0.1374 0.8854; 0.5924 0.3883 0.1505; 0.6665 0.3834 0.3998; 0.5821 0.3955 0.6599; 0.6634 0.3977 0.9046; 0.6607 0.6283 0.1311; 0.6044 0.6270 0.3807; 0.6454 0.6342 0.6320; 0.6027 0.6415 0.8812; 0.5862 0.8893 0.1514; 0.6588 0.8839 0.4022; 0.5780 0.8920 0.6559; 0.6617 0.9001 0.9093; 0.9110 0.0972 0.1123; 0.8595 0.1156 0.3732; 0.8964 0.1183 0.6267; 0.8346 0.1431 0.8631; 0.8421 0.3485 0.1556; 0.9207 0.3566 0.4012; 0.8333 0.3629 0.6512; 0.9096 0.3747 0.9018; 0.9109 0.6091 0.1405; 0.8533 0.6165 0.3863; 0.8976 0.6197 0.6364; 0.8537 0.6337 0.8832; 0.8308 0.8454 0.1674; 0.9105 0.8620 0.4110; 0.8288 0.8576 0.6637; 0.9144 0.8839 0.9143"}}, "notes_on_the_results": {"doubts": ["In PET-MAD the free path passes through a structure 10 meV per formula unit below both polar states. The barrier that is given counts from the start, and the climb out of that structure is larger."]}, "run_times": ["tighter r²SCAN+rVV10 relaxations of the phases in our DFT code, 6 runs (96 atoms): 49 to 163 s each on 8 vCPUs (AMD EPYC, Intel Xeon).", "one route's r²SCAN+rVV10 relaxations and elastic bands in our DFT code, with starts and steps from PET-MAD, 3 runs (96 atoms): 972 to 1,675 s each on 8 vCPUs (AMD EPYC, Intel Xeon).", "a search for paths with PET-MAD, and its r²SCAN+rVV10 saddles in our DFT code, 2 runs (96 atoms): 899 to 2,124 s each on 16 vCPUs (Intel Xeon).", "r²SCAN+rVV10 single points in our DFT code, with a search for lower electronic states and Bader charges (96 atoms): 1,099 s on 8 vCPUs (AMD EPYC).", "the phases, bands and saddle relaxed again in r²SCAN, in our DFT code, with steps from PET-MAD, 2 runs (96 atoms): 80 to 1,495 s each on 8 vCPUs (AMD EPYC, Intel Xeon).", "tighter r²SCAN relaxations of the phases in our DFT code, 2 runs (96 atoms): 43 to 185 s each on 8 vCPUs (AMD EPYC, Intel Xeon).", "r²SCAN single points in our DFT code, with a search for lower electronic states (96 atoms): 411 s on 8 vCPUs (AMD EPYC).", "the phases, bands and saddle relaxed again in PBEsol, in our DFT code, with steps from PET-MAD, 2 runs (96 atoms): 69 to 2,603 s each on 8 vCPUs (AMD EPYC, Intel Xeon).", "tighter PBEsol relaxations of the phases in our DFT code, 2 runs (96 atoms): 32 to 123 s each on 8 vCPUs (AMD EPYC).", "PBEsol single points in our DFT code, with a search for lower electronic states (96 atoms): 114 s on 8 vCPUs (AMD EPYC).", "the phases, bands and saddle relaxed again in LDA, in our DFT code, with steps from PET-MAD, 2 runs (96 atoms): 66 to 3,088 s each on 8 vCPUs (AMD EPYC, Intel Xeon).", "tighter LDA relaxations of the phases in our DFT code, 2 runs (96 atoms): 43 to 145 s each on 8 vCPUs (Intel Xeon).", "LDA single points in our DFT code, with a search for lower electronic states (96 atoms): 106 s on 8 vCPUs (AMD EPYC).", "HSE06 single points in our DFT code, with a search for lower electronic states (96 atoms): 1,466 s on 16 vCPUs (AMD EPYC 9R45).", "HSE06 single points in our DFT code, with a search for lower electronic states (96 atoms): 59 s on one H100.", "r²SCAN+rVV10 single points in our DFT code, with a search for lower electronic states and Berry phases (96 atoms): 1,646 s on 8 vCPUs (Intel Xeon).", "r²SCAN single points in our DFT code, with a search for lower electronic states and Berry phases (96 atoms): 1,415 s on 8 vCPUs (Intel Xeon).", "PBEsol single points in our DFT code, with a search for lower electronic states and Berry phases (96 atoms): 701 s on 8 vCPUs (Intel Xeon).", "LDA single points in our DFT code, with a search for lower electronic states and Berry phases (96 atoms): 688 s on 8 vCPUs (Intel Xeon)."]}